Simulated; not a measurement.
{"series": "Core levels after a step on α-cristobalite SiO₂(101) with 4.9 single silanols per nm²: first TaL₅ binds at O–H and loses L as HL; and in this step NH₃ replaces the grafted group's L with NH₂, releasing HL", "what_changes": "the ligand L", "about": "These values are gathered from the members' own records, and the series may have further members that aren't given here. A pair of members is compared in the methods that have both. The methods disagree on it if two put it in opposite orders, each by more than any stated margin, and it's otherwise too close to tell if one is within that margin. Signs are counted likewise. A percentage is null where the mean size is within the margin. Agreement between methods doesn't show that they're right.", "quantities": [{"quantity": "Ta 4f7/2 binding energy from the clean face's vacuum level, in eV", "methods_and_checks": ["Plane-wave PAW DFT in VASP 6.6.1, as the difference of total energies with and without a core hole, corrected on a surface for the hole's periodic images. Each functional takes the same structure, which r²SCAN+rVV10 in our DFT code relaxed, mostly from a learned potential's proposal. Each element's binding energies are tied to one measured line, so the functionals' agreement on their size shows little, and it's their changes between members that test them. The runs have a frozen core, and on our test molecules r²SCAN's 2p shifts of Al, Si, P and S were on average 6 to 7% larger than all-electron PySCF's, by up to 0.6 eV, and some metals' were off by as large a share or more. A small shift whose initial- and final-state parts nearly cancel can be off by a larger one. A member with unlike atoms of an element gives the sort that its note names. Unless the quantity names an element, that atom can be of another element from one member to the next, as the one that binds comes first. Outside metals each face has its own zero, its vacuum level, so a change of binding energy between faces includes that of their potentials, and spectra wouldn't show it as it stands. Members can differ in their site and coverage, and their own records have the known errors."], "members": [{"member": "Cl", "note": "4f7/2 of Ta in Cl3H2NTa, bonded to N and 3 Cl, and to 2 O of the surface; its sort is unchecked against measurements", "r²SCAN": 32.72, "HSE06": 32.74, "PBEsol": 32.08}, {"member": "NMe₂", "note": "4f7/2 of Ta in C6H20N4Ta, bonded to 4 N, and to O of the surface; its sort is unchecked against measurements", "r²SCAN": 30.68, "HSE06": 30.65, "PBEsol": 30.16}], "agreement": {"margin": 0.1, "all methods": {"on_each_member's_sign": {"agree": 2, "disagree": 0}, "on_each_pair's_order": {"agree": 1, "disagree": 0}}, "HSE06 against r²SCAN": {"on_each_member's_sign": {"agree": 2, "disagree": 0}, "on_each_pair's_order": {"agree": 1, "disagree": 0}, "mean_difference": -0.005, "mean_absolute_difference_as_percent_of_the_mean_size": 0.1, "mean_absolute_difference_in_changes_between_members_as_percent_of_their_mean_size": 2.5}, "PBEsol against r²SCAN": {"on_each_member's_sign": {"agree": 2, "disagree": 0}, "on_each_pair's_order": {"agree": 1, "disagree": 0}, "mean_difference": -0.58, "mean_absolute_difference_as_percent_of_the_mean_size": 1.8, "mean_absolute_difference_in_changes_between_members_as_percent_of_their_mean_size": 5.9}}}, {"quantity": "N 1s binding energy from the clean face's vacuum level, in eV", "methods_and_checks": ["Plane-wave PAW DFT in VASP 6.6.1, as the difference of total energies with and without a core hole, corrected on a surface for the hole's periodic images. Each functional takes the same structure, which r²SCAN+rVV10 in our DFT code relaxed, mostly from a learned potential's proposal. Each element's binding energies are tied to one measured line, so the functionals' agreement on their size shows little, and it's their changes between members that test them. The runs have a frozen core, and on our test molecules r²SCAN's 2p shifts of Al, Si, P and S were on average 6 to 7% larger than all-electron PySCF's, by up to 0.6 eV, and some metals' were off by as large a share or more. A small shift whose initial- and final-state parts nearly cancel can be off by a larger one. A member with unlike atoms of an element gives the sort that its note names. Unless the quantity names an element, that atom can be of another element from one member to the next, as the one that binds comes first. Outside metals each face has its own zero, its vacuum level, so a change of binding energy between faces includes that of their potentials, and spectra wouldn't show it as it stands. Members can differ in their site and coverage, and their own records have the known errors."], "members": [{"member": "Cl", "note": "1s of N in Cl3H2NTa, bonded to 2 H and Ta; its sort is unchecked against measurements", "r²SCAN": 404.55, "HSE06": 404.61, "PBEsol": 404.53}, {"member": "NMe₂", "note": "1s of N in C6H20N4Ta, bonded to 2 H and Ta; its sort is unchecked against measurements", "r²SCAN": 403.49, "HSE06": 403.53, "PBEsol": 403.52}], "agreement": {"margin": 0.1, "all methods": {"on_each_member's_sign": {"agree": 2, "disagree": 0}, "on_each_pair's_order": {"agree": 1, "disagree": 0}}, "HSE06 against r²SCAN": {"on_each_member's_sign": {"agree": 2, "disagree": 0}, "on_each_pair's_order": {"agree": 1, "disagree": 0}, "mean_difference": 0.05, "mean_absolute_difference_as_percent_of_the_mean_size": 0.0, "mean_absolute_difference_in_changes_between_members_as_percent_of_their_mean_size": 1.9}, "PBEsol against r²SCAN": {"on_each_member's_sign": {"agree": 2, "disagree": 0}, "on_each_pair's_order": {"agree": 1, "disagree": 0}, "mean_difference": 0.005, "mean_absolute_difference_as_percent_of_the_mean_size": 0.0, "mean_absolute_difference_in_changes_between_members_as_percent_of_their_mean_size": 4.7}}}, {"quantity": "shift from the substrate's own line, of a surface atom that the species has changed, in eV", "methods_and_checks": ["Plane-wave PAW DFT in VASP 6.6.1, as the difference of total energies with and without a core hole, corrected on a surface for the hole's periodic images. Each functional takes the same structure, which r²SCAN+rVV10 in our DFT code relaxed, mostly from a learned potential's proposal. Each element's binding energies are tied to one measured line, so the functionals' agreement on their size shows little, and it's their changes between members that test them. The runs have a frozen core, and on our test molecules r²SCAN's 2p shifts of Al, Si, P and S were on average 6 to 7% larger than all-electron PySCF's, by up to 0.6 eV, and some metals' were off by as large a share or more. A small shift whose initial- and final-state parts nearly cancel can be off by a larger one. A member with unlike atoms of an element gives the sort that its note names. Unless the quantity names an element, that atom can be of another element from one member to the next, as the one that binds comes first. Outside metals each face has its own zero, its vacuum level, so a change of binding energy between faces includes that of their potentials, and spectra wouldn't show it as it stands. Members can differ in their site and coverage, and their own records have the known errors."], "members": [{"member": "Cl", "note": "1s of surface O bonded to Si, and to Ta of the species; its sort is unchecked against measurements", "r²SCAN": -0.48, "HSE06": -0.48, "PBEsol": -0.44}, {"member": "NMe₂", "note": "1s of surface O bonded to Si, and to Ta of the species; its sort is unchecked against measurements", "r²SCAN": -1.56, "HSE06": -1.55, "PBEsol": -1.48}], "agreement": {"margin": 0.1, "all methods": {"on_each_member's_sign": {"agree": 2, "disagree": 0}, "on_each_pair's_order": {"agree": 1, "disagree": 0}}, "HSE06 against r²SCAN": {"on_each_member's_sign": {"agree": 2, "disagree": 0}, "on_each_pair's_order": {"agree": 1, "disagree": 0}, "mean_difference": 0.005, "mean_absolute_difference_as_percent_of_the_mean_size": 0.5, "mean_absolute_difference_in_changes_between_members_as_percent_of_their_mean_size": 0.9}, "PBEsol against r²SCAN": {"on_each_member's_sign": {"agree": 2, "disagree": 0}, "on_each_pair's_order": {"agree": 1, "disagree": 0}, "mean_difference": 0.06, "mean_absolute_difference_as_percent_of_the_mean_size": 5.9, "mean_absolute_difference_in_changes_between_members_as_percent_of_their_mean_size": 3.7}}}]}